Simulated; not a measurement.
{"material": "CuZn(110) on Ga₂O₃(100) (β-gallia structure)", "family": "metal films on oxides and halides", "design": {"metal": "CuZn(110)", "substrate": "Ga2O3(100)"}, "interface": "CuZn(110) on Ga₂O₃(100) (β-gallia structure)", "metal_structure": "caesium chloride", "model": "A clean film on a clean face, at 0 K. It is strained to a common cell with at least six of its atoms to a layer, and never to a smaller one or a multiple of that, even where the two lattices match, so it usually meets the face at many different sites. The work of adhesion is the work to part them, or twice the metal's surface energy if that is less. The contact angle follows from it by the Young–Dupré equation.", "method": "r²SCAN+rVV10 with PAW at 450 eV, in the DFT code. The learned potential PET-MAD searched for the face's reconstruction and the film's placing, and DFT relaxed the lowest that it found, with the ceramic's lower half held and the film's outer layers rigid. There is no dipole correction. Each material's crystal and surface energy, and an insulator's band edges, were calculated once beforehand, and aren't among this design's timed runs.", "check_against_measurements": {"summary": "The work of adhesion was compared with published wetting, mostly read at second hand (Harding 1970, Ogino 1973, Li 1992, Gladkikh 2015, and others). Nearly all is of liquid drops, whose works were divided by 0.78, the median ratio of the liquids' measured tensions to the calculated surface energies. On 46 pairs, changes were 0.73 J/m² off, against 0.84 for predicting none, but changes of substrate alone were no better than predicting none, and Fe, Co and Ni on silica came out about 1 J/m² too low. So the least change is supported only for a change of metal. A single contact angle, fitted to all pairs, does better, at 0.60. Pairs that reacted in the laboratory were left out, though some are allowed here, such as Ti on MgO. The angle was not scored, and the height and the barrier are unchecked. Three pairs that were found later, on Y₂O₃ and BaTiO₃, were missed by 0.4 to 0.6 J/m², and leave those figures nearly as they are. Only 16 of the listed crystals were compared, so the rest are unchecked, as are films of Sb, Bi and compounds.", "properties": {"work of adhesion": {"bar": "missed, with an error in a change of 0.73 J/m² where at most 0.45 was allowed, and 73% of signs right where 80% were needed", "least_change_taken_as_resolved": "0.8 J/m²"}}, "failed": {"a work of adhesion's change between two substrates": "an error in a change of 0.68 J/m², against a bar of 0.45 and 0.60 for predicting no change"}}, "warnings": ["A barrier below about 1 eV may be no barrier at all, since r²SCAN's Fermi level stops near its own conduction edge, which lies up to 0.8 eV below HSE06's.", "The film is perfectly ordered, and none of its elements is let gather at a face. Its contact angle is only formal."], "work_of_adhesion_J_per_m2": 0.68, "work_to_part_J_per_m2": 0.68, "work_to_part_before_sides_relax_J_per_m2": 0.95, "work_to_part_by_PET_MAD_J_per_m2": 0.42, "contact_angle_degrees": 126, "metal_surface_energy_J_per_m2": 1.61, "ceramic_surface_energy_mean_of_both_faces_J_per_m2": 0.88, "first_layer_above_highest_ceramic_atom_angstrom": 2.4, "first_layer_to_nearest_ceramic_atom": {"Cu–O": {"least_angstrom": 3.07, "mean_angstrom": 3.25}, "Cu–Ga": {"least_angstrom": 2.57, "mean_angstrom": 3.32}, "Zn–O": {"least_angstrom": 2.18, "mean_angstrom": 2.43}, "Zn–Ga": {"least_angstrom": 3.05, "mean_angstrom": 3.09}}, "in_the_top_angstrom_of_a_cell_of_the_bare_face": "2 O and 2 Ga", "area_angstrom2": 70.3, "film_principal_strains": [-0.0032, -0.0163], "angle_as_laid_between_film_shortest_in_plane_bond_and_face_shortest_repeat_degrees": 35.6, "k_mesh": [4, 2, 1], "electron_barrier_with_HSE06_edges_eV": 0.55, "ceramic_HSE06_gap_on_its_mesh_eV": 4.26, "barrier_range_over_the_middle_atoms_eV": 0.56, "barrier_definition": "The bulk's HSE06 conduction edge, lined up on the electrostatic potential at the slab's middle atoms, less the slab's r²SCAN+rVV10 Fermi level. The range is the span of those atoms' line-ups. That span is between single sites of a thin, relaxed slab, and isn't the mean's error. In 173 test designs the innermost atoms alone moved the mean by at most about 0.25 eV.", "bulk_HSE06_and_r2SCAN_edges_seconds_on_16_CPUs": 66, "crystals": ["Ga₂O₃ is indexed in C2/m, with a = 12.210 Å, b = 3.032 Å, c = 5.794 Å, β = 103.8°, as DFT relaxed it.", "CuZn is indexed in Pm-3m, with a = 2.906 Å, as DFT relaxed it. It started from the Crystallography Open Database's entry 9008814, which PET-MAD relaxed first."], "structure_relaxed_by_PET_MAD": {"cell_angstrom": [[0.0, 5.794, 0.0], [-12.129, 0.0, 0.0], [0.0, 0.0, 29.83]], "elements": ["O", "O", "O", "O", "O", "O", "O", "O", "Ga", "Ga", "Ga", "Ga", "Ga", "Ga", "Ga", "Ga", "O", "O", "O", "O", "O", "O", "O", "O", "Ga", "Ga", "Ga", "Ga", "Ga", "Ga", "Ga", "Ga", "O", "O", "O", "O", "O", "O", "O", "O", "O", "O", "O", "O", "O", "O", "O", "O", "Ga", "Ga", "Ga", "Ga", "Ga", "Ga", "Ga", "Ga", "O", "O", "O", "O", "O", "O", "O", "O", "Ga", "Ga", "Ga", "Ga", "Ga", "Ga", "Ga", "Ga", "O", "O", "O", "O", "O", "O", "O", "O", "Zn", "Zn", "Zn", "Zn", "Zn", "Zn", "Cu", "Cu", "Cu", "Cu", "Cu", "Cu", "Zn", "Zn", "Zn", "Zn", "Zn", "Zn", "Cu", "Cu", "Cu", "Cu", "Cu", "Cu", "Zn", "Zn", "Zn", "Zn", "Zn", "Zn", "Cu", "Cu", "Cu", "Cu", "Cu", "Cu", "Zn", "Zn", "Zn", "Zn", "Zn", "Zn", "Cu", "Cu", "Cu", "Cu", "Cu", "Cu"], "positions_angstrom": [[-9.098, 5.622, 5.5], [-6.066, 5.622, 5.5], [-3.034, 5.622, 5.5], [-0.001, 5.622, 5.5], [-9.095, 3.113, 5.521], [-6.063, 3.113, 5.521], [-3.031, 3.113, 5.521], [-12.127, 3.113, 5.521], [-7.582, 4.37, 5.765], [-4.549, 4.37, 5.765], [-1.517, 4.37, 5.765], [-10.614, 4.37, 5.765], [-9.096, 1.465, 6.404], [-6.063, 1.465, 6.404], [-3.031, 1.465, 6.404], [-12.128, 1.465, 6.404], [-7.58, 1.456, 7.475], [-4.548, 1.456, 7.475], [-1.515, 1.456, 7.475], [-10.612, 1.456, 7.475], [-7.58, 4.403, 7.658], [-4.548, 4.403, 7.658], [-1.515, 4.403, 7.658], [-10.612, 4.403, 7.658], [-9.096, 4.366, 8.669], [-6.064, 4.366, 8.669], [-3.032, 4.366, 8.669], [-12.128, 4.366, 8.669], [-7.581, 1.556, 9.451], [-4.548, 1.556, 9.451], [-1.516, 1.556, 9.451], [-10.613, 1.556, 9.451], [-9.097, 2.764, 9.529], [-6.064, 2.764, 9.529], [-3.032, 2.764, 9.529], [0.0, 2.764, 9.529], [-9.097, 0.158, 9.618], [-6.064, 0.158, 9.618], [-3.032, 0.158, 9.618], [0.0, 0.158, 9.618], [-7.61, 1.341, 11.509], [-4.561, 1.317, 11.453], [-1.495, 1.319, 11.457], [-10.585, 1.343, 11.517], [-7.61, 4.527, 11.611], [-4.561, 4.548, 11.518], [-1.494, 4.545, 11.523], [-10.583, 4.526, 11.625], [-9.097, 5.755, 11.638], [-6.082, 5.739, 11.611], [-3.028, 5.736, 11.591], [0.021, 5.741, 11.615], [-7.638, 2.922, 12.49], [-4.566, 2.929, 12.329], [-1.484, 2.929, 12.343], [-10.556, 2.921, 12.51], [-9.089, 2.899, 13.674], [-6.055, 2.899, 13.424], [-3.029, 2.903, 13.341], [-12.136, 2.898, 13.457], [-9.09, 0.049, 13.679], [-6.062, 0.05, 13.576], [-3.026, 0.049, 13.54], [0.001, 0.05, 13.587], [-7.542, 0.028, 14.654], [-4.531, 0.032, 14.583], [-1.528, 0.031, 14.596], [-10.638, 0.028, 14.652], [-9.086, 2.92, 15.702], [-5.974, 2.919, 15.297], [-3.036, 2.923, 15.21], [-0.086, 2.92, 15.342], [-7.424, 4.242, 15.659], [-4.495, 4.2, 15.496], [-1.58, 4.202, 15.517], [-10.744, 4.242, 15.657], [-7.417, 1.601, 15.676], [-4.489, 1.646, 15.521], [-1.582, 1.644, 15.541], [-10.746, 1.602, 15.672], [-15.042, 4.38, 18.033], [-10.984, 4.386, 17.788], [-19.154, 4.39, 17.78], [-15.045, 7.252, 18.024], [-10.981, 7.247, 17.795], [-19.151, 7.24, 17.79], [-17.102, 5.809, 18.273], [-13.001, 5.815, 18.299], [-9.004, 5.814, 18.368], [-17.116, 2.926, 18.247], [-12.985, 2.92, 18.282], [-9.011, 2.922, 18.262], [-17.085, 4.361, 20.28], [-13.021, 4.366, 20.289], [-8.981, 4.342, 20.304], [-17.089, 7.272, 20.274], [-13.02, 7.268, 20.288], [-8.978, 7.292, 20.301], [-15.056, 5.818, 20.144], [-10.997, 5.816, 19.988], [-19.104, 5.812, 19.968], [-15.052, 2.916, 20.132], [-11.002, 2.918, 20.006], [-19.101, 2.923, 19.954], [-15.028, 4.368, 22.275], [-10.985, 4.368, 22.275], [-19.071, 4.368, 22.275], [-15.028, 7.265, 22.275], [-10.985, 7.265, 22.275], [-19.071, 7.265, 22.275], [-17.049, 5.817, 22.275], [-13.006, 5.817, 22.275], [-8.963, 5.817, 22.275], [-17.049, 2.92, 22.275], [-13.006, 2.92, 22.275], [-8.963, 2.92, 22.275], [-17.049, 4.368, 24.33], [-13.006, 4.368, 24.33], [-8.963, 4.368, 24.33], [-17.049, 7.265, 24.33], [-13.006, 7.265, 24.33], [-8.963, 7.265, 24.33], [-15.028, 5.817, 24.33], [-10.985, 5.817, 24.33], [-19.071, 5.817, 24.33], [-15.028, 2.92, 24.33], [-10.985, 2.92, 24.33], [-19.071, 2.92, 24.33]]}, "structure_relaxed_by_DFT": {"cell_angstrom": [[0.0, 5.794, 0.0], [-12.129, 0.0, 0.0], [0.0, 0.0, 29.83]], "elements": ["O", "O", "O", "O", "O", "O", "O", "O", "Ga", "Ga", "Ga", "Ga", "Ga", "Ga", "Ga", "Ga", "O", "O", "O", "O", "O", "O", "O", "O", "Ga", "Ga", "Ga", "Ga", "Ga", "Ga", "Ga", "Ga", "O", "O", "O", "O", "O", "O", "O", "O", "O", "O", "O", "O", "O", "O", "O", "O", "Ga", "Ga", "Ga", "Ga", "Ga", "Ga", "Ga", "Ga", "O", "O", "O", "O", "O", "O", "O", "O", "Ga", "Ga", "Ga", "Ga", "Ga", "Ga", "Ga", "Ga", "O", "O", "O", "O", "O", "O", "O", "O", "Zn", "Zn", "Zn", "Zn", "Zn", "Zn", "Cu", "Cu", "Cu", "Cu", "Cu", "Cu", "Zn", "Zn", "Zn", "Zn", "Zn", "Zn", "Cu", "Cu", "Cu", "Cu", "Cu", "Cu", "Zn", "Zn", "Zn", "Zn", "Zn", "Zn", "Cu", "Cu", "Cu", "Cu", "Cu", "Cu", "Zn", "Zn", "Zn", "Zn", "Zn", "Zn", "Cu", "Cu", "Cu", "Cu", "Cu", "Cu"], "positions_angstrom": [[-9.098, 5.622, 5.5], [-6.066, 5.622, 5.5], [-3.034, 5.622, 5.5], [-0.001, 5.622, 5.5], [-9.095, 3.113, 5.521], [-6.063, 3.113, 5.521], [-3.031, 3.113, 5.521], [-12.127, 3.113, 5.521], [-7.582, 4.37, 5.765], [-4.549, 4.37, 5.765], [-1.517, 4.37, 5.765], [-10.614, 4.37, 5.765], [-9.096, 1.465, 6.404], [-6.063, 1.465, 6.404], [-3.031, 1.465, 6.404], [-12.128, 1.465, 6.404], [-7.58, 1.456, 7.475], [-4.548, 1.456, 7.475], [-1.515, 1.456, 7.475], [-10.612, 1.456, 7.475], [-7.58, 4.403, 7.658], [-4.548, 4.403, 7.658], [-1.515, 4.403, 7.658], [-10.612, 4.403, 7.658], [-9.096, 4.366, 8.669], [-6.064, 4.366, 8.669], [-3.032, 4.366, 8.669], [-12.128, 4.366, 8.669], [-7.581, 1.556, 9.451], [-4.548, 1.556, 9.451], [-1.516, 1.556, 9.451], [-10.613, 1.556, 9.451], [-9.097, 2.764, 9.529], [-6.064, 2.764, 9.529], [-3.032, 2.764, 9.529], [0.0, 2.764, 9.529], [-9.097, 0.158, 9.618], [-6.064, 0.158, 9.618], [-3.032, 0.158, 9.618], [0.0, 0.158, 9.618], [-7.604, 1.34, 11.474], [-4.561, 1.32, 11.431], [-1.497, 1.322, 11.434], [-10.59, 1.342, 11.481], [-7.604, 4.519, 11.566], [-4.561, 4.532, 11.486], [-1.495, 4.53, 11.491], [-10.589, 4.517, 11.579], [-9.096, 5.745, 11.642], [-6.077, 5.73, 11.612], [-3.028, 5.724, 11.595], [0.016, 5.731, 11.618], [-7.627, 2.922, 12.476], [-4.567, 2.927, 12.344], [-1.484, 2.926, 12.357], [-10.567, 2.921, 12.496], [-9.09, 2.897, 13.613], [-6.059, 2.899, 13.418], [-3.029, 2.902, 13.335], [-12.131, 2.898, 13.448], [-9.091, 0.047, 13.624], [-6.064, 0.048, 13.54], [-3.026, 0.046, 13.507], [0.003, 0.048, 13.551], [-7.548, 0.028, 14.622], [-4.532, 0.033, 14.56], [-1.528, 0.032, 14.572], [-10.634, 0.028, 14.622], [-9.081, 2.92, 15.656], [-5.977, 2.922, 15.315], [-3.033, 2.924, 15.221], [-0.079, 2.921, 15.359], [-7.458, 4.234, 15.602], [-4.5, 4.202, 15.442], [-1.569, 4.204, 15.463], [-10.708, 4.234, 15.603], [-7.455, 1.606, 15.622], [-4.498, 1.645, 15.467], [-1.572, 1.642, 15.489], [-10.71, 1.606, 15.622], [-15.061, 4.343, 18.025], [-10.996, 4.379, 17.773], [-19.156, 4.377, 17.778], [-15.059, 7.288, 18.02], [-10.995, 7.253, 17.779], [-19.159, 7.255, 17.781], [-17.102, 5.815, 18.225], [-13.029, 5.812, 18.246], [-9.011, 5.811, 18.322], [-17.144, 2.921, 18.209], [-12.982, 2.923, 18.227], [-9.02, 2.925, 18.226], [-17.084, 4.364, 20.23], [-13.033, 4.363, 20.238], [-8.988, 4.344, 20.259], [-17.085, 7.268, 20.228], [-13.031, 7.269, 20.234], [-8.989, 7.288, 20.253], [-15.059, 5.818, 20.094], [-11.01, 5.814, 19.964], [-19.106, 5.816, 19.953], [-15.058, 2.917, 20.135], [-11.014, 2.92, 20.02], [-19.101, 2.919, 19.995], [-15.04, 4.367, 22.237], [-10.997, 4.367, 22.237], [-19.083, 4.367, 22.237], [-15.04, 7.264, 22.237], [-10.997, 7.264, 22.237], [-19.083, 7.264, 22.237], [-17.062, 5.816, 22.237], [-13.019, 5.816, 22.237], [-8.976, 5.816, 22.237], [-17.062, 2.919, 22.237], [-13.019, 2.919, 22.237], [-8.976, 2.919, 22.237], [-17.062, 4.367, 24.292], [-13.019, 4.367, 24.292], [-8.976, 4.367, 24.292], [-17.062, 7.264, 24.292], [-13.019, 7.264, 24.292], [-8.976, 7.264, 24.292], [-15.04, 5.816, 24.292], [-10.997, 5.816, 24.292], [-19.083, 5.816, 24.292], [-15.04, 2.919, 24.292], [-10.997, 2.919, 24.292], [-19.083, 2.919, 24.292]]}, "run_times": ["search of a film's placings with PET-MAD (128 atoms): 98 s on 16 vCPUs (AMD EPYC).", "r²SCAN+rVV10 relaxation of a slab, 5 runs (48 to 128 atoms): 29 to 278 s each on 16 vCPUs (AMD EPYC, Intel Xeon).", "r²SCAN+rVV10 levels of a slab (128 atoms): 107 s on 16 vCPUs (AMD EPYC)."]}